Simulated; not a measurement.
{"formula": "Y5Pb3", "space_group": "P6_3/mcm", "property": "relaxed structure and ground state", "method": {"name": "BEEF-vdW", "program": "VASP 6.6.1", "in_general": "The crystal is relaxed with density functional theory in VASP, a plane-wave PAW code, using BEEF-vdW, a nonlocal van der Waals functional that was trained on molecules, solids and surfaces, with spin. DFT starts from a learned potential's guess (PET-MAD or PET-OMat) where that lies near the starting structure, and from the starting structure too where the guess goes far. A few collinear magnetic orders are tried wherever a moment survives, and the relaxation keeps the starting symmetry unless such an order lowers it. All this is at 0 K, for perfectly ordered crystals, without zero-point energy, spin–orbit coupling or a Hubbard U. VASP gives the energies, forces and stresses, and our own optimiser moves the atoms and the cell, with the stress corrected for the finite cutoff."}, "values": {"volume_Å3_per_atom": 29.86, "density_g_per_cm3": 7.41, "formation_energy_eV_per_atom": -0.529, "band_gap_eV": 0.0, "magnetic_order": "none"}, "structure": {"cell": {"a": 9.105, "c": 6.655}, "sites": [["Y", "4d", "1/3", "2/3", 0], ["Y", "6g", 0.237, 0, 0.25], ["Pb", "6g", 0.605, 0, 0.25]], "relaxed_in": "BEEF-vdW", "starting_structure": "a calculated one from the Materials Project", "before_relaxation": {"space_group": "P6_3/mcm", "cell": {"a": 9.034, "c": 6.658}, "sites": [["Y", "4d", "1/3", "2/3", 0], ["Y", "6g", 0.2389, 0, 0.25], ["Pb", "6g", 0.6065, 0, 0.25]]}}, "notes_on_the_results": {"notes": ["Relaxed Y₅Pb₃: space group P6_3/mcm, 16 atoms in the primitive cell, 29.86 Å³ per atom, 7.41 g/cm³", "Neighbours: Y1 has 6 Pb at 3.25 Å and 8 Y (2 at 3.33 and 6 at 3.93 Å). Y2 has 5 Pb (2 at 3.14, 1 at 3.35 and 2 at 3.63 Å) and 10 Y (2 at 3.74, 4 at 3.93 and 4 at 3.97 Å). Pb has 9 Y at 3.14 to 3.63 Å. The shortest Pb–Pb distance is 3.84 Å.", "Formation energy: −0.529 eV per atom, from hcp Y (space group P6_3/mmc) and fcc Pb (space group Fm-3m).", "Magnetism: no moments. No lower state came from starting with parallel spins.", "Band gap (BEEF-vdW): none, so it is a metal. The density of states at the Fermi level, averaged over about 0.1 eV, is 0.59 per eV per atom."]}, "run_times": {"this_calculation": ["VASP, BEEF-vdW single point, 4 runs (16 atoms): from 2.1 min (80 k-points, light settings) to 7.5 min (150 k-points) on 32 vCPUs (AMD EPYC), summing to 18 min.", "The learned potential PET-OMat, finite-difference Hessian to precondition DFT's relaxation (16 atoms): 8 s on 4 vCPUs (AMD EPYC).", "VASP, BEEF-vdW relaxation (16 atoms, 80 k-points, 4 steps): 13 min on 32 vCPUs (AMD EPYC).", "VASP, BEEF-vdW single point with band energies (16 atoms, 150 k-points, bands at 35 k-points): 7.9 min on 32 vCPUs (AMD EPYC).", "Together these used 21 vCPU-hours."]}}